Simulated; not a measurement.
{"formula": "TlBiTe2", "space_group": "R-3m", "property": "vacancy", "of": {"defect": "Bi vacancy", "ends_as": "Tl on Bi's site, 4.7 Å from a vacancy of Tl", "charge": 0}, "method": {"name": "r²SCAN+rVV10 supercell, relaxed in a fixed cell", "program": "dft", "known_error": "In 25 pure metals the vacancy's energy was 0.3 eV from the measured one on average and up to 1.1 eV off, and five vacancies other than O's in compounds with a gap were 0.2 to 1.1 eV too low; no alloy or metallic compound was checked, and of magnetic compounds only two oxides, whose O vacancies were 0.3 and 0.9 eV too high."}, "notes": ["It is in a supercell of 64 atoms that repeats every 13.1 Å.", "In the compound the chemical potential of Bi is at most its element's, and wherever it is lower, the vacancy costs less by as much.", "This functional tends to spread holes that may really be localised, with a distortion and a deep level, and no starting structure was made to localise a single one.", "Only the neutral defect was calculated, though in a crystal with a gap a charged one may cost less.", "The values leave out spin–orbit coupling.", "The remaining notes are on the crystal's structure and ground state.", "Without spin–orbit coupling, the gap in r²SCAN+rVV10 of a compound of Pb, Bi or Po can be far wider than the real one, as it is in PbTe and Bi₂Te₃.", "With spin–orbit coupling a gap in r²SCAN+rVV10 is usually too narrow, so it needn't be nearer the real one than the gap without."], "caution": "Some of these results are doubtful; see the notes after them.", "values": {"formation_energy_with_its_atom_put_in_its_element_eV": 1.78, "the_same_with_no_atom_moved_eV": 2.41, "element_as": "rhombohedral Bi (space group R-3m)", "change_of_net_moment_muB": null}, "structure": {"cell": {"a": 4.522, "c": 23.504}, "sites": [["Tl", "3a", 0, 0, 0], ["Bi", "3b", 0, 0, 0.5], ["Te", "6c", 0, 0, 0.242]], "relaxed_in": "r²SCAN+rVV10", "starting_structure": "a calculated one from the Materials Project"}, "ground_state": {"method": "r²SCAN+rVV10", "program": "dft", "energy_above_hull_meV_per_atom": 0, "magnetic_order": "none"}, "notes_on_the_results": {"notes": ["Relaxing moves the nearest atoms: 6 Te by under 0.01 Å on average. One Tl atom moves into the empty site and leaves its own, so the defect is an antisite, 4.7 Å from a vacancy of Tl. The distances that shorten by 0.4 Å or more, to under 3.6 Å, are 2 Te–Tl from 5.67 to 3.17 Å and 2 Te–Tl from 7.27 to 3.19 Å.", "It has no moment in this cell, where both spins share an odd number of electrons equally, though a lone vacancy would have at least one unpaired. The crystal's gap in r²SCAN+rVV10 is 0.55 eV, and the vacancy leaves 3.0 holes in the valence band or near it. Electrons or holes crowd the band of so small a cell, and an estimate of that, 0.25 eV, has been taken off the energy. Even so, the vacancy's energy can lie 0.5 eV from a lone one's.", "A learned potential (PET-OMat) gave DFT its first guess. It also pushed the atoms around this vacancy to look for other minima, and the lowest that it reached in that way led DFT to a higher form. Three further starting structures for DFT had a new bond between two of the vacancy's anions, or one anion moved into the empty site. Those gave no clearly lower form. The potential also relaxed nearby atoms of other elements into the empty site. Only its lowest result was a further starting structure for DFT, with one Tl moved in from 4.7 Å away. That led to the lowest form. No run began with a new bond between the anions around the site that the Tl left, which might lower the form with the moved Tl. A form with the site still empty could persist behind a barrier, which wasn't calculated. Such a search can miss a still lower form. Also relaxed: the same site from its first guess, 0.39 eV higher (its largest move is Te's 0.10 Å); the same site from a pushed guess, 0.65 eV higher (its largest move is Te's 0.84 Å and its shortest new contact is Te–Te at 2.83 Å); the same site from a starting structure with an anion in the empty site, 0.74 eV higher (its largest move is Te's 2.53 Å, its shortest new contact is Te–Te at 2.87 Å and its highest filled level lies about 0.2 eV above the valence band); the same site from a starting structure with bonded anions, 0.87 eV higher. Part of that comparison is only on the relaxation's coarser k-points."]}, "run_times": {"this_property": ["The learned potential PET-OMat, relaxations of a supercell with a vacancy (63 atoms, 1 defect position): 30 s on 16 vCPUs (AMD EPYC).", "r²SCAN+rVV10 relaxation in a fixed cell, 8 runs (63 atoms, 4 k-points): from 20 s (5 steps) to 2.3 min (16 steps) on 16 vCPUs, summing to 8.5 min.", "r²SCAN+rVV10 single point, 13 runs (63 atoms): from 16 s (4 k-points) to 70 s (3×3×3 k-mesh) on 16 vCPUs, summing to 10 min.", "r²SCAN+rVV10 single point, 6 runs: from 5 s (4 atoms, 64 k-points) to 5.4 min (63 atoms, 4 k-points, spin-polarised) on 4 vCPUs, summing to 17 min.", "r²SCAN+rVV10 single point, 2 runs (3×3×3 k-mesh): 4.4 min (63 atoms) and 6.2 min (64 atoms) on 16 vCPUs (Intel Xeon).", "r²SCAN+rVV10 relaxation in a fixed cell, 2 runs (4 k-points, 4 steps): 2.4 min (64 atoms) and 3.7 min (63 atoms) on 4 vCPUs (Intel Xeon).", "Together these used 9.4 vCPU-hours.", "Its runs, timed or not, include those on the perfect crystal, but not any shared ones behind its element's energy.", "Besides those, the learned potential PET-OMat, relaxations with an atom of another element moved into the empty site: 9 min on 16 vCPUs (AMD EPYC), for 64 vacancies at once."]}}